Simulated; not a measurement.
{"material": "amorphous SiO₂/largely crystalline HfO₂ with an oxide layer of 50% Be and 50% Cs", "family": "dipole layers between amorphous silica and largely crystalline hafnia", "design": {"dopant": "Cs", "codopant": "Be", "share": 50}, "added_cations_1e14_per_cm2": {"Be": 3.63, "Cs": 3.63}, "method": "Learned potentials made this structure. NEP89 quenched the two films, and PET-MAD relaxed them, and then, with every mass set to 25 u, melted the middle of the stack at 5000 K, held it at 3200 K for 4.5 ps, cooled it to 1400 K in 9 ps and then to 100 K, and relaxed it. r²SCAN at 500 eV (PAW, Γ point, dipole correction) then relaxed it for up to 12 steps, towards 0.12 eV/Å. Atoms tagged 0 stayed where the potentials put them, and those tagged 2 moved as one body. The undoped stacks' and crystalline oxides' values were calculated beforehand in the DFT code, with the same PAW files. A threshold shift is the vacuum step of a blank, which is the same stack with a layer of HfO₂, less this stack's.", "check_against_measurements": "This method missed its check: for six elements, differences between mean shifts were 0.32 V off, where 0.25 was allowed and predicting no change gives 0.44. That supports a large change's direction, and not its size. The other quantities are unchecked. No measured shift was compared for Be. No measured shift was compared for Cs.", "limits": "There is no silicon channel, gate metal or fixed charge, and the layer was put at the interface by hand. The potentials have no explicit long-range electrostatics. PET-MAD's energies favour large dipoles more than r²SCAN's do, so it probably exaggerates differences between layers. The slab's free faces can set its gap. The melt's height is fixed by an assumed volume for each oxide, which the added thickness mostly repeats.", "note": "This is one small glass. Its step scatters from glass to glass by 0.6 to 1.2 V, depending on the layer, so only the mean of many is a prediction. A state's shares are as the DFT code divides it among the atoms, and another division would give other shares.", "zero_of_the_shifts": "The blank only adds HfO₂ to HfO₂, which should shift nothing, yet its vacuum step lies 0.26 ± 0.05 V from that of the stack with no layer, for an unknown cause. So the zero of these shifts is unsure by about that much, and those from the blank were mostly more negative than the measured ones.", "threshold_shift_of_all_cells_V": {"mean": -1.373, "standard_error": 0.101, "cells": 124, "mean_from_the_stack_with_no_layer": -1.105}, "r2SCAN": {"vacuum_step_hafnia_less_silica_eV": -0.988, "slab_gap_eV": 4.334, "highest_filled_state_shares": {"Si": 0.0, "O": 0.95, "Hf": 0.05, "Be": 0.0, "Cs": 0.0}, "lowest_empty_state_shares": {"Si": 0.0, "O": 0.39, "Hf": 0.61, "Be": 0.0, "Cs": 0.0}, "threshold_shift_V": -0.492, "largest_force_left_eV_per_angstrom": 0.086, "dopants": {"Be": {"effective_coordination_number": 3.06, "oxygen_bond_angstrom": 1.582, "share_of_its_oxygens_on_Si": 0.55, "share_of_its_oxygens_on_Hf": 0.55}, "Cs": {"effective_coordination_number": 7.88, "oxygen_bond_angstrom": 3.251, "share_of_its_oxygens_on_Si": 0.6, "share_of_its_oxygens_on_Hf": 0.53}}, "Si_O_Si_bridges": 43, "oxygens_on_one_Si": 10, "O_O_bonds": 0}, "structure_from_the_learned_potentials": {"cell_angstrom": [10.5, 10.5, 29.0], "elements": "Si O Si O O O O O O Si O O Si O O O Si O O O Si O O O Si O O O O O Si O Si Si Si Si Si Si O O O O O Si Si O O O Si O O Si O Si Si O O Si O Si O O O O Si O O O O O Si O O Hf O O O O O O O O Hf Hf O Hf O O Hf O O O O O O O O O Hf Hf Hf Hf Hf Hf Hf O Hf O O O O O Hf Hf Hf Hf O O O Hf O O O Hf O O O Hf O O O O O Hf Hf O O O O Hf O Hf O O Be Cs Be O Be O Be O Cs Cs O O Cs O", "tags": "00101001100001000111111100000101000011100011011011010110011001000110111021122122111211212121211222121211122111121121221122221122221212211212122111111111111111", "positions_angstrom": [[4.132, 8.754, 5.935], [2.688, 8.373, 5.233], [10.064, 9.437, 11.588], [7.721, 10.191, 6.296], [8.821, 8.553, 12.216], [3.812, 10.216, 6.543], [1.936, 1.716, 6.053], [4.07, 2.66, 10.244], [3.209, 8.019, 9.88], [5.612, 3.394, 6.647], [0.353, 2.418, 8.143], [10.269, 0.332, 6.649], [8.254, 7.881, 8.47], [9.324, 2.862, 10.325], [8.756, 3.938, 7.905], [3.432, 5.638, 8.353], [9.342, 2.672, 8.737], [2.207, 0.98, 10.974], [1.897, 6.963, 12.486], [6.516, 2.634, 10.758], [2.454, 7.234, 16.137], [5.444, 5.033, 10.485], [8.15, 1.748, 12.515], [1.465, 6.144, 9.967], [0.407, 1.832, 6.605], [3.043, 1.366, 8.323], [9.001, 9.326, 8.453], [4.945, 4.82, 6.224], [0.233, 7.231, 5.554], [0.41, 8.403, 10.695], [9.237, 6.753, 5.993], [3.266, 7.349, 14.782], [8.638, 3.799, 6.278], [2.546, 6.866, 8.978], [3.883, 5.871, 6.798], [1.753, 7.31, 6.08], [0.876, 6.922, 11.279], [6.521, 1.964, 12.266], [4.375, 10.343, 10.058], [9.83, 2.774, 5.778], [2.514, 5.866, 5.903], [5.71, 3.415, 8.251], [0.262, 2.066, 12.365], [1.448, 0.908, 12.432], [7.04, 8.724, 6.077], [6.121, 3.087, 13.376], [0.593, 10.027, 12.714], [8.46, 1.379, 8.259], [5.448, 3.496, 9.88], [9.529, 0.274, 10.842], [4.424, 7.41, 6.823], [8.517, 7.08, 11.5], [5.634, 8.903, 5.273], [5.647, 6.374, 11.463], [9.405, 1.763, 11.507], [9.16, 6.843, 7.616], [8.917, 5.226, 5.565], [3.434, 1.179, 9.896], [5.578, 7.834, 10.675], [3.354, 1.25, 6.754], [6.888, 8.104, 7.599], [9.906, 6.24, 11.699], [7.098, 3.296, 5.982], [4.581, 2.198, 6.243], [8.854, 0.055, 7.409], [2.378, 1.184, 13.675], [5.656, 0.647, 12.492], [1.863, 7.658, 7.7], [8.156, 7.305, 9.944], [4.569, 6.411, 12.639], [4.288, 8.854, 10.763], [8.114, 7.74, 5.33], [9.234, 1.591, 23.713], [6.847, 1.776, 18.345], [6.496, 4.751, 15.997], [6.425, 1.588, 23.763], [9.235, 5.093, 23.71], [7.899, 8.537, 20.098], [1.495, 3.34, 21.951], [3.99, 8.589, 23.714], [1.379, 8.441, 16.438], [1.204, 1.461, 16.333], [1.418, 8.55, 18.487], [0.029, 10.338, 23.339], [8.134, 3.375, 17.991], [4.08, 3.211, 19.66], [3.985, 1.596, 23.709], [8.224, 5.115, 20.039], [7.862, 1.59, 22.24], [8.054, 1.674, 20.159], [4.026, 6.839, 21.754], [9.85, 8.689, 18.551], [9.241, 8.592, 23.713], [5.265, 1.34, 19.518], [3.102, 0.274, 17.727], [3.982, 5.093, 23.714], [6.424, 5.089, 23.764], [4.02, 3.347, 21.754], [6.913, 5.16, 17.903], [5.279, 6.84, 23.34], [3.087, 0.892, 15.583], [2.614, 5.091, 22.238], [9.261, 3.336, 19.616], [9.194, 6.954, 19.455], [5.79, 3.057, 15.309], [6.745, 3.34, 21.95], [0.032, 6.84, 23.335], [5.624, 6.516, 18.255], [6.631, 1.669, 16.373], [4.419, 10.242, 14.743], [0.927, 10.39, 19.194], [9.271, 3.339, 21.756], [1.943, 5.157, 18.372], [1.443, 1.695, 18.25], [7.862, 5.09, 22.239], [3.893, 10.34, 19.566], [9.274, 10.338, 21.756], [1.176, 5.091, 23.761], [3.914, 2.657, 15.52], [9.353, 10.395, 19.564], [1.175, 1.589, 23.767], [6.431, 8.592, 23.765], [6.748, 10.339, 21.947], [5.275, 3.34, 23.337], [1.802, 5.749, 16.424], [5.298, 8.994, 18.933], [6.75, 6.841, 21.953], [5.282, 10.338, 23.338], [1.498, 10.34, 21.951], [4.025, 10.337, 21.756], [9.917, 1.604, 18.616], [9.275, 6.842, 21.753], [2.86, 3.296, 18.055], [2.618, 8.591, 22.24], [2.611, 1.591, 22.24], [2.745, 1.63, 20.101], [3.034, 4.967, 20.045], [1.501, 6.842, 21.945], [8.523, 6.359, 17.737], [0.025, 3.339, 23.34], [7.609, 10.339, 18.379], [7.867, 8.59, 22.241], [1.182, 8.589, 23.762], [2.745, 8.714, 20.049], [6.827, 9.195, 19.11], [9.894, 4.037, 15.446], [3.309, 7.37, 13.147], [3.918, 9.036, 12.354], [4.658, 7.617, 18.42], [3.227, 7.398, 17.688], [4.633, 10.221, 13.222], [7.195, 6.358, 12.106], [2.85, 4.095, 12.802], [6.145, 7.637, 15.014], [5.728, 3.627, 18.653], [0.486, 3.865, 18.774], [9.479, 10.049, 15.55], [0.73, 6.674, 19.126]]}, "structure_after_r2SCAN": {"cell_angstrom": [10.5, 10.5, 29.0], "elements": "Si O Si O O O O O O Si O O Si O O O Si O O O Si O O O Si O O O O O Si O Si Si Si Si Si Si O O O O O Si Si O O O Si O O Si O Si Si O O Si O Si O O O O Si O O O O O Si O O Hf O O O O O O O O Hf Hf O Hf O O Hf O O O O O O O O O Hf Hf Hf Hf Hf Hf Hf O Hf O O O O O Hf Hf Hf Hf O O O Hf O O O Hf O O O Hf O O O O O Hf Hf O O O O Hf O Hf O O Be Cs Be O Be O Be O Cs Cs O O Cs O", "tags": "00101001100001000111111100000101000011100011011011010110011001000110111021122122111211212121211222121211122111121121221122221122221212211212122111111111111111", "positions_angstrom": [[4.132, 8.754, 5.935], [2.688, 8.373, 5.233], [10.077, 9.46, 11.531], [7.721, 10.191, 6.296], [8.831, 8.587, 12.171], [3.812, 10.216, 6.543], [1.936, 1.716, 6.053], [4.141, 2.627, 10.255], [3.24, 8.022, 9.85], [5.612, 3.394, 6.647], [0.353, 2.418, 8.143], [10.269, 0.332, 6.649], [8.254, 7.881, 8.47], [9.368, 2.898, 10.317], [8.756, 3.938, 7.905], [3.432, 5.638, 8.353], [9.342, 2.672, 8.737], [2.219, 0.931, 10.856], [1.93, 7.068, 12.46], [6.63, 2.579, 10.61], [2.615, 7.618, 15.859], [5.53, 5.01, 10.44], [8.201, 1.808, 12.501], [1.475, 6.154, 9.979], [0.407, 1.832, 6.605], [3.043, 1.366, 8.323], [9.001, 9.326, 8.453], [4.945, 4.82, 6.224], [0.233, 7.231, 5.554], [0.398, 8.415, 10.629], [9.237, 6.753, 5.993], [3.52, 7.616, 14.575], [8.638, 3.799, 6.278], [2.546, 6.866, 8.978], [3.883, 5.871, 6.798], [1.753, 7.31, 6.08], [0.898, 6.973, 11.27], [6.588, 2.001, 12.149], [4.452, 10.337, 9.966], [9.83, 2.774, 5.778], [2.514, 5.866, 5.903], [5.71, 3.415, 8.251], [0.321, 2.059, 12.313], [1.502, 0.895, 12.321], [7.04, 8.724, 6.077], [6.114, 3.234, 13.086], [0.638, 10.03, 12.634], [8.46, 1.379, 8.259], [5.506, 3.475, 9.86], [9.532, 0.3, 10.806], [4.424, 7.41, 6.823], [8.545, 7.096, 11.487], [5.634, 8.903, 5.273], [5.696, 6.369, 11.386], [9.446, 1.786, 11.481], [9.16, 6.843, 7.616], [8.917, 5.226, 5.565], [3.494, 1.163, 9.861], [5.641, 7.822, 10.574], [3.354, 1.25, 6.754], [6.888, 8.104, 7.599], [9.941, 6.274, 11.727], [7.098, 3.296, 5.982], [4.581, 2.198, 6.243], [8.854, 0.055, 7.409], [2.513, 1.199, 13.478], [5.747, 0.676, 12.374], [1.863, 7.658, 7.7], [8.189, 7.28, 9.932], [4.57, 6.423, 12.499], [4.363, 8.854, 10.675], [8.114, 7.74, 5.33], [9.442, 2.061, 23.323], [7.05, 2.236, 17.935], [6.635, 5.2, 15.595], [6.633, 2.059, 23.374], [9.443, 5.563, 23.321], [8.083, 9.013, 19.698], [1.703, 3.81, 21.562], [4.198, 9.06, 23.324], [1.616, 8.908, 16.078], [1.372, 1.859, 16.044], [1.593, 9.074, 18.124], [0.237, 10.808, 22.95], [8.315, 3.861, 17.593], [4.262, 3.666, 19.256], [4.193, 2.066, 23.319], [8.408, 5.589, 19.643], [8.071, 2.061, 21.85], [8.214, 2.143, 19.764], [4.234, 7.309, 21.365], [10.028, 9.17, 18.139], [9.449, 9.062, 23.324], [5.436, 1.79, 19.051], [3.158, 0.542, 17.457], [4.19, 5.564, 23.325], [6.632, 5.559, 23.375], [4.228, 3.817, 21.364], [7.076, 5.612, 17.49], [5.487, 7.31, 22.95], [3.233, 1.108, 15.382], [2.822, 5.561, 21.848], [9.417, 3.808, 19.234], [9.366, 7.428, 19.038], [5.877, 3.473, 15.002], [6.953, 3.81, 21.561], [0.24, 7.31, 22.946], [5.791, 6.935, 17.94], [6.866, 2.127, 15.957], [4.558, 10.399, 14.633], [1.028, 10.875, 18.92], [9.479, 3.809, 21.367], [2.103, 5.628, 18.052], [1.569, 2.168, 17.94], [8.07, 5.561, 21.85], [4.118, 10.77, 19.232], [9.482, 10.809, 21.366], [1.384, 5.561, 23.372], [4.059, 2.876, 15.264], [9.498, 10.856, 19.185], [1.383, 2.059, 23.378], [6.64, 9.062, 23.376], [6.957, 10.809, 21.558], [5.483, 3.811, 22.948], [1.858, 6.18, 16.108], [5.478, 9.404, 18.566], [6.958, 7.312, 21.564], [5.49, 10.809, 22.948], [1.706, 10.811, 21.562], [4.233, 10.807, 21.367], [10.036, 2.068, 18.198], [9.483, 7.312, 21.364], [3.019, 3.759, 17.689], [2.826, 9.062, 21.85], [2.819, 2.061, 21.851], [2.948, 2.081, 19.715], [3.247, 5.431, 19.671], [1.709, 7.312, 21.556], [8.685, 6.832, 17.321], [0.233, 3.809, 22.95], [7.755, 10.785, 17.966], [8.075, 9.061, 21.851], [1.39, 9.059, 23.373], [2.914, 9.178, 19.686], [7.004, 9.633, 18.698], [9.983, 4.671, 15.026], [3.418, 7.493, 13.003], [4.015, 9.074, 12.26], [4.802, 8.014, 18.123], [3.355, 7.737, 17.417], [4.692, 10.308, 13.115], [7.224, 6.371, 12.084], [2.798, 4.151, 12.602], [6.388, 8.093, 14.761], [5.894, 4.057, 18.196], [0.681, 4.293, 18.495], [9.53, 10.641, 15.276], [0.882, 7.154, 18.758]]}, "run_times": ["melt and quench of 2 cells with the learned potential PET-MAD, 64 runs (158 atoms): 2,095 to 4,221 s each on 4 vCPUs (AMD EPYC, Intel Xeon).", "r²SCAN relaxation, 125 runs (158 atoms): 93 to 1,151 s each on 16 vCPUs (AMD EPYC, Intel Xeon).", "HSE06 single point, 4 runs (158 atoms): 336 to 896 s each on 16 vCPUs (AMD EPYC, Intel Xeon)."]}